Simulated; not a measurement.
{"formula": "Ca3(BO3)2", "space_group": "R-3c", "property": "point defect", "of": {"defect": "Pr on Ca's site"}, "method": {"name": "r²SCAN supercell at one k-point, searched from several starting structures in PBEsol, relaxed in VASP, given its energies by single points in our DFT code, corrected for its size, and set against HSE06's band edges, with the 4f electrons of Pr held in the core, as many as Pr³⁺ has", "program": "VASP 6.6.1 for the supercells' structures, with our DFT code for their energies, our DFT code for the band edges and the permittivity, and pydefect 0.10.1 for the correction", "known_error": "This sort of defect wasn't checked systematically, but donors' levels deeper than 0.1 eV were 0.4 eV from measured ones on average, and anion vacancies' 0.6 eV; any level at which the 4f shell of Pr gains or loses an electron is missing, and so is any charge that needs one; formation energies were 0.5 eV off for Schottky and Frenkel pairs, nearly all in halides, and a like calculation of neutral oxygen vacancies was 0.8 eV off. All those tests but the oxygen vacancies' had VASP's energies for the supercells, and not our DFT code's. The cells weren't relaxed again in our DFT code, which would usually change the energies only slightly."}, "notes": ["Charges from +1 to −3 were calculated, in a supercell of 88 atoms whose images lie 10.7 Å apart. There, at one mean-value k-point, away from Γ, VASP relaxed 19 defect structures with PBEsol, and then, with r²SCAN, the best at each charge that the defect held. A relaxation stops, often at its first step in the second functional, once it is predicted to gain under 4 meV more in the first or 8 meV in the second, and that gain is counted. One that runs out of steps may have up to 50 meV left. The size correction (after Kumagai and Oba) uses a static permittivity of 9.1 to 12.4 by axis.", "The competing phases have Pr only as trivalent, so a real phase with another valence could raise the defect's least cost.", "The 4f electrons of Pr are held in the core, so any band edge, level or trapping that they would bring is left out.", "The remaining notes are on the crystal's structure and ground state.", "The gap in r²SCAN is typically 20 to 30% too narrow, by our tests."], "caution": "Some of these results are doubtful; see the notes after them.", "values": {"host_band_gap_eV": 6.75, "stable_charges": null, "transition_levels": [{"charges": "+1/0", "above_valence_band_eV": null, "below_conduction_band_eV": null}, {"charges": "0/-1", "above_valence_band_eV": null, "below_conduction_band_eV": null}], "formation_energy_with_fermi_level_at_valence_band_top_eV": {"+1": -3.81, "0": null, "-1": 7.12}, "formation_energy_with_fermi_level_in_mid_gap_eV": -0.43, "growth_for_these_energies": {"favours_the_defect": "most", "chemical_potentials_from_elements_at_0_K_eV": {"Pr": -1.76, "Ca": -1.79}, "in_equilibrium_with": ["solid PrB₆ from the Materials Project", "solid PrBO₃ from the Materials Project", "solid Ca₄PrO(BO₃)₃"]}, "unpaired_electrons_outside_4f_shells": {"+1": 0, "0": 1, "-1": 0}}, "structure": {"cell": {"a": 8.624, "c": 11.773}, "sites": [["Ca", "18e", 0.3586, 0, 0.25], ["B", "12c", 0, 0, 0.1174], ["O", "36f", 0.0129, 0.1663, 0.385]], "relaxed_in": "r²SCAN", "starting_structure": "a measured one from the Crystallography Open Database"}, "ground_state": {"method": "r²SCAN", "program": "our DFT code", "energy_above_hull_meV_per_atom": 0, "magnetic_order": "none"}, "notes_on_the_results": {"notes": ["Aligned by the mean electrostatic potential, HSE06's valence-band top lies 0.81 eV below r²SCAN's, and its conduction-band bottom 0.28 eV above r²SCAN's, whose gap is 5.66 eV with the supercell's settings. Unless it is said below, a deep level stays put while those edges move, so its depth changes by that edge's shift.", "The formation energies and levels are from single points in our DFT code with r²SCAN, at the same k-point, on the structures that VASP relaxed: the perfect cell's and the defect's at charges of +1, 0, −1, −2 and −3, and also as the trapped electron distorts it. The elements' energies are our DFT code's too, as the chemical potentials are. The structures, the spins, the orbitals that decide which states count and the relaxation that follows a capture are VASP's. So are r²SCAN's own gap and band edges above. Our DFT code holds the 4f electrons of Pr in the core too, with an f projector that was set by agreement with VASP.", "At a charge of +1, it has 8 O at 2.38 to 2.59 Å and 2 B at 2.85 Å, where Ca had 8 O at 2.34 to 2.72 Å and 2 B at 2.80 Å. At a charge of −1, it has 8 O at 2.33 to 2.62 Å and 2 B at 2.90 to 2.93 Å, where Ca had 8 O at 2.34 to 2.72 Å and 2 B at 2.80 Å. At a charge of −3, it has 8 O at 2.39 to 2.63 Å and 2 B at 2.97 Å, where Ca had 8 O at 2.34 to 2.72 Å and 2 B at 2.80 Å. At a charge of 0 the defect has the localised electron. 73% of its orbital is on one Pr. The Pr's 8 bonds to O, of 2.38 to 2.59 Å, lengthen by between 0.04 and 0.07 Å.", "The following capture's numbers are only for information, and aren't settled, since the energy of one of its two charges isn't. At a charge of 0 the defect can capture a hole from the valence-band top, which frees 5.38 eV. The atoms then move, by 2.0 amu^½ Å in mass-weighted distance, and give 0.97 eV to phonons, so the emission peaks at 4.41 eV. Of that relaxation, 0.46 eV is the correction for the cell's size, mostly for the ions' polarisation beyond it. The motion and its forces are only those within the cell. By the forces that set off that motion, the phonons' mean energy is 79 meV, and so the Huang–Rhys factor is 12. That makes the band 0.65 eV wide at half its height in the cold, and 0.68 eV at 300 K. The two states' parabolas cross 5.0 eV up, which is the classical barrier to capture without light. Any error in HSE06's gap passes into these energies.", "At a charge of 0 the electron settles deeply on Pr, whose empty d levels r²SCAN may put far too low, so that charge's energy and levels aren't settled. At a charge of −3, but for the move of the conduction-band bottom to HSE06's, electrons are bound hardly more deeply than in the perfect crystal, if at all, and may lie on the host. So that charge isn't counted. Whether a charge more negative than −1 is stable isn't known, since that turns on an energy that this method can't give.", "These numbers aren't settled, and are only for information. The charges that came out stable are +1, 0, −1 and −3. With the Fermi level at the valence-band top, the formation energy came out at 1.57 eV at a charge of 0, 13.65 eV at −2 and 19.21 eV at −3. A localised carrier's energy is from an orbital of the distorted cell without it, and moves with its band edge from r²SCAN to HSE06. Counted from the valence-band top, the runs put the level (+1/0) at 5.38 eV, the level (0/−1) at 5.55 eV and the level (−1/−3) at 6.04 eV.", "O₂ is taken as no richer than at 1000 K and 1 bar, and all else is at 0 K. With the Fermi level less than 3.81 eV above the valence-band top its energy is below zero, so it would form until it had pushed the Fermi level back.", "Only the nearest neighbours are listed, so longer bonds may be left out. HSE06 often makes so wide a gap too narrow, by a few tenths of an eV or, in the widest, by over 2 eV, so levels may lie further from one edge or both than is given, and one just inside the true gap may be missed. The edges' error also passes into the formation energies of charged states, and of those with a shallow or localised carrier.", "The remaining notes are on the crystal's structure and ground state.", "Learned potentials relaxed some other structures of this formula and put them higher, and DFT didn't calculate them, so one may still be lower."]}, "run_times": {"this_property": ["Our DFT code, r²SCAN single point, 2 runs: 4 s (22 atoms, 50 k-points) and 33 s (88 atoms, 1 k-point) on 4 vCPUs.", "Our DFT code, r²SCAN single point, 6 runs (88 atoms, 1 k-point): from 24 s (charged cell) to 55 s (spin-polarised, charged cell) on 16 vCPUs (Intel Xeon), summing to 3.4 min.", "Our DFT code, HSE06 single point with band energies (22 atoms, 3×3×3 k-mesh, bands at 1 k-point): 49 s on 16 vCPUs (AMD EPYC).", "Our DFT code, r²SCAN single point with band energies (22 atoms, 108 k-points, bands at 4 k-points): 10 s on 4 vCPUs (AMD EPYC).", "Our DFT code, r²SCAN DFPT Γ-point phonons, permittivity and Born charges with their ground state (22 atoms, 50 k-points, further k-points of its own for the field's response): 35 s on 16 vCPUs (AMD EPYC).", "pydefect, finite-size charge corrections, 29 runs: 2 to 4 s each on 4 vCPUs, summing to 66 s.", "Our DFT code, r²SCAN single point with band energies (22 atoms, 108 k-points, bands at 14 k-points): 29 s on 4 vCPUs (Intel Xeon).", "Its runs, timed or not, include those on the perfect crystal, and any on an element, but not those behind its hull of competing phases."]}}